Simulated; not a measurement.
{"material": "amorphous SiO₂/largely crystalline HfO₂ with an oxide layer of 50% Ga and 50% Po", "family": "dipole layers between amorphous silica and largely crystalline hafnia", "design": {"dopant": "Ga", "codopant": "Po", "share": 50}, "added_cations_1e14_per_cm2": {"Ga": 3.63, "Po": 3.63}, "method": "Learned potentials made this structure. NEP89 quenched the two films, and PET-MAD relaxed them, and then, with every mass set to 25 u, melted the middle of the stack at 5000 K, held it at 3200 K for 4.5 ps, cooled it to 1400 K in 9 ps and then to 100 K, and relaxed it. r²SCAN at 500 eV (PAW, Γ point, dipole correction) then relaxed it for up to 12 steps, towards 0.12 eV/Å. Atoms tagged 0 stayed where the potentials put them, and those tagged 2 moved as one body. The undoped stacks' and crystalline oxides' values were calculated beforehand in the DFT code, with the same PAW files. A threshold shift is the vacuum step of a blank, which is the same stack with a layer of HfO₂, less this stack's.", "check_against_measurements": "This method missed its check: for six elements, differences between mean shifts were 0.32 V off, where 0.25 was allowed and predicting no change gives 0.44. That supports a large change's direction, and not its size. The other quantities are unchecked. No measured shift was compared for Ga. No measured shift was compared for Po.", "limits": "There is no silicon channel, gate metal or fixed charge, and the layer was put at the interface by hand. The potentials have no explicit long-range electrostatics. PET-MAD's energies favour large dipoles more than r²SCAN's do, so it probably exaggerates differences between layers. The slab's free faces can set its gap. The melt's height is fixed by an assumed volume for each oxide, which the added thickness mostly repeats.", "note": "This is one small glass. Its step scatters from glass to glass by 0.6 to 1.2 V, depending on the layer, so only the mean of many is a prediction. A state's shares are as the DFT code divides it among the atoms, and another division would give other shares.", "zero_of_the_shifts": "The blank only adds HfO₂ to HfO₂, which should shift nothing, yet its vacuum step lies 0.26 ± 0.05 V from that of the stack with no layer, for an unknown cause. So the zero of these shifts is unsure by about that much, and those from the blank were mostly more negative than the measured ones.", "threshold_shift_of_all_cells_V": {"mean": -0.516, "standard_error": 0.066, "cells": 127, "mean_from_the_stack_with_no_layer": -0.252}, "r2SCAN": {"vacuum_step_hafnia_less_silica_eV": -1.548, "slab_gap_eV": 2.986, "highest_filled_state_shares": {"Si": 0.02, "O": 0.84, "Hf": 0.02, "Po": 0.12, "Ga": 0.0}, "lowest_empty_state_shares": {"Si": 0.01, "O": 0.49, "Hf": 0.03, "Po": 0.46, "Ga": 0.02}, "threshold_shift_V": 0.927, "largest_force_left_eV_per_angstrom": 0.101, "dopants": {"Ga": {"effective_coordination_number": 3.94, "oxygen_bond_angstrom": 1.854, "share_of_its_oxygens_on_Si": 0.25, "share_of_its_oxygens_on_Hf": 0.56}, "Po": {"effective_coordination_number": 3.99, "oxygen_bond_angstrom": 2.121, "share_of_its_oxygens_on_Si": 0.25, "share_of_its_oxygens_on_Hf": 0.56}}, "Si_O_Si_bridges": 42, "oxygens_on_one_Si": 12, "O_O_bonds": 0}, "structure_from_the_learned_potentials": {"cell_angstrom": [10.5, 10.5, 30.0], "elements": "Si O O Si Si O O O O Si O O O Si O Si O Si O O O O Si O Si Si Si Si O O Si O O O Si Si Si Si O O O O Si O O O Si O O O O O O O O Si O O O O O O O O O Si O Si O Si O Si O O O Hf O O Hf O Hf Hf Hf O O Hf Hf O Hf O O O Hf O Hf O O O O O Hf Hf O O Hf O Hf O O O O O O Hf Hf O O Hf O O O O O Hf O Hf O O O Hf O Hf O O O Hf Hf O O Hf O O O O Po O O O Ga O Ga O O O O O O O O O Ga Ga Po O Po Po", "tags": "0111101011101010110111000111001100110100100001010011111111011110001000012122112121212112222112111121222122111121111221221211222222122112121121211111111111111111111111", "positions_angstrom": [[6.169, 8.598, 8.852], [7.828, 1.646, 12.813], [10.013, 3.249, 9.879], [8.278, 0.449, 11.842], [8.818, 9.864, 15.922], [3.147, 6.063, 7.093], [1.868, 7.245, 11.748], [7.966, 6.501, 6.35], [5.397, 8.487, 10.292], [7.58, 5.943, 11.885], [8.018, 6.097, 13.418], [3.481, 0.656, 8.513], [4.376, 3.604, 11.726], [1.668, 5.991, 7.783], [5.086, 9.453, 15.247], [1.436, 3.488, 6.484], [8.3, 0.842, 15.666], [0.114, 10.165, 13.562], [7.749, 8.847, 9.044], [2.089, 4.681, 11.704], [5.099, 0.768, 10.554], [10.341, 8.25, 10.256], [9.06, 3.06, 6.83], [9.16, 4.525, 7.474], [2.323, 1.757, 8.701], [9.742, 4.262, 11.089], [4.96, 4.874, 12.551], [0.868, 6.99, 10.501], [2.502, 4.258, 5.471], [5.231, 5.897, 5.693], [8.813, 7.848, 9.781], [8.175, 4.581, 11.226], [0.892, 1.212, 9.222], [1.892, 6.64, 9.263], [5.453, 9.815, 11.288], [0.837, 2.594, 13.133], [6.396, 6.218, 6.837], [6.009, 8.747, 16.327], [6.425, 4.864, 7.774], [9.197, 1.808, 7.863], [5.966, 5.78, 11.719], [5.918, 7.503, 7.693], [6.14, 3.351, 7.197], [2.119, 2.193, 7.148], [5.834, 2.175, 8.267], [2.856, 2.915, 9.719], [3.899, 4.96, 6.121], [4.447, 9.602, 12.509], [10.445, 3.09, 5.889], [4.702, 3.563, 6.448], [5.755, 9.433, 17.807], [2.045, 2.188, 12.126], [10.441, 5.701, 10.848], [10.223, 3.504, 12.439], [2.535, 8.332, 15.635], [2.851, 3.322, 11.274], [5.694, 4.14, 13.82], [8.888, 0.939, 10.383], [7.493, 2.953, 6.315], [1.274, 6.062, 13.969], [8.009, 7.226, 11.02], [9.484, 10.017, 12.433], [0.168, 1.302, 13.849], [9.209, 6.753, 8.681], [0.376, 6.528, 6.863], [5.028, 0.92, 8.931], [7.022, 9.952, 11.676], [9.854, 1.72, 9.346], [5.696, 10.062, 8.431], [9.309, 6.097, 7.233], [1.32, 4.409, 7.844], [2.232, 5.984, 12.702], [7.389, 10.099, 22.711], [9.685, 9.85, 17.298], [2.135, 2.364, 24.477], [5.639, 3.735, 23.002], [0.215, 4.68, 16.711], [0.301, 8.319, 18.923], [3.891, 6.319, 24.104], [3.345, 1.228, 14.566], [2.139, 3.734, 23.004], [7.492, 2.185, 20.425], [9.138, 8.986, 23.004], [2.084, 3.309, 20.79], [5.641, 5.174, 24.528], [6.15, 4.852, 18.523], [0.798, 7.24, 20.498], [7.387, 7.574, 22.52], [0.391, 6.32, 24.104], [0.386, 7.572, 22.52], [9.138, 7.615, 24.477], [2.44, 2.922, 16.908], [1.154, 8.926, 17.088], [5.64, 10.424, 24.527], [2.027, 4.665, 18.608], [9.121, 0.916, 20.772], [7.844, 5.776, 19.698], [7.765, 5.487, 17.248], [2.136, 7.614, 24.479], [0.763, 2.915, 18.598], [2.138, 8.984, 23.005], [7.39, 6.32, 24.103], [3.883, 7.572, 22.521], [3.989, 4.115, 18.955], [0.389, 1.071, 24.102], [0.389, 10.098, 22.714], [0.193, 2.236, 20.476], [5.395, 6.589, 19.479], [5.464, 4.383, 16.632], [9.141, 3.456, 20.847], [0.385, 2.322, 22.518], [5.571, 8.74, 20.867], [2.516, 6.213, 20.053], [3.423, 9.825, 14.165], [7.174, 7.52, 20.334], [9.139, 10.424, 24.528], [3.882, 2.322, 22.518], [9.21, 6.499, 18.117], [0.39, 4.85, 22.714], [2.139, 10.423, 24.528], [3.796, 5.855, 13.158], [5.636, 2.365, 24.473], [0.195, 5.674, 19.265], [3.875, 7.826, 20.107], [2.142, 5.172, 24.529], [3.889, 1.071, 24.102], [9.136, 2.365, 24.473], [3.889, 4.849, 22.714], [5.636, 7.615, 24.476], [9.139, 3.736, 23.002], [6.993, 3.063, 18.678], [7.39, 1.072, 24.1], [3.888, 10.098, 22.714], [3.029, 8.347, 18.275], [7.723, 0.598, 18.828], [5.638, 8.986, 23.003], [4.066, 2.664, 20.385], [7.384, 2.324, 22.517], [5.775, 3.636, 20.919], [9.354, 9.9, 19.354], [9.14, 5.174, 24.528], [9.114, 8.553, 20.921], [7.39, 4.851, 22.712], [0.681, 0.502, 19.435], [5.845, 0.966, 18.076], [3.553, 1.253, 19.014], [8.183, 3.62, 15.102], [2.163, 8.68, 20.918], [1.958, 1.279, 18.232], [1.589, 9.664, 13.324], [3.635, 7.347, 16.794], [5.43, 7.224, 16.528], [2.547, 5.84, 16.953], [1.379, 3.406, 14.457], [10.044, 9.442, 14.919], [5.649, 1.191, 20.179], [5.807, 1.854, 15.47], [10.471, 7.242, 16.579], [1.595, 0.333, 16.735], [7.598, 8.772, 15.929], [1.063, 6.019, 15.717], [7.446, 2.013, 14.543], [4.152, 2.997, 15.253], [8.141, 8.15, 18.68], [0.424, 2.724, 16.179], [7.034, 5.277, 15.187]]}, "structure_after_r2SCAN": {"cell_angstrom": [10.5, 10.5, 30.0], "elements": "Si O O Si Si O O O O Si O O O Si O Si O Si O O O O Si O Si Si Si Si O O Si O O O Si Si Si Si O O O O Si O O O Si O O O O O O O O Si O O O O O O O O O Si O Si O Si O Si O O O Hf O O Hf O Hf Hf Hf O O Hf Hf O Hf O O O Hf O Hf O O O O O Hf Hf O O Hf O Hf O O O O O O Hf Hf O O Hf O O O O O Hf O Hf O O O Hf O Hf O O O Hf Hf O O Hf O O O O Po O O O Ga O Ga O O O O O O O O O Ga Ga Po O Po Po", "tags": "0111101011101010110111000111001100110100100001010011111111011110001000012122112121212112222112111121222122111121111221221211222222122112121121211111111111111111111111", "positions_angstrom": [[6.169, 8.598, 8.852], [8.026, 1.546, 12.931], [10.024, 3.243, 9.894], [8.439, 0.4, 11.882], [9.116, 9.793, 16.029], [3.147, 6.063, 7.093], [1.9, 7.253, 11.758], [7.966, 6.501, 6.35], [5.454, 8.499, 10.323], [7.672, 5.962, 11.894], [8.104, 6.142, 13.428], [3.481, 0.656, 8.513], [4.472, 3.626, 11.76], [1.668, 5.991, 7.783], [5.363, 9.502, 15.387], [1.436, 3.488, 6.484], [8.501, 0.771, 15.911], [0.327, 10.183, 13.582], [7.749, 8.847, 9.044], [2.192, 4.7, 11.702], [5.166, 0.754, 10.56], [10.373, 8.256, 10.235], [9.06, 3.06, 6.83], [9.16, 4.525, 7.474], [2.323, 1.757, 8.701], [9.814, 4.248, 11.12], [5.072, 4.909, 12.56], [0.894, 6.998, 10.508], [2.502, 4.258, 5.471], [5.231, 5.897, 5.693], [8.839, 7.865, 9.765], [8.25, 4.566, 11.3], [0.892, 1.212, 9.222], [1.892, 6.64, 9.263], [5.583, 9.827, 11.308], [0.977, 2.619, 13.181], [6.396, 6.218, 6.837], [6.328, 8.703, 16.375], [6.425, 4.864, 7.774], [9.197, 1.808, 7.863], [6.063, 5.808, 11.71], [5.918, 7.503, 7.693], [6.14, 3.351, 7.197], [2.119, 2.193, 7.148], [5.834, 2.175, 8.267], [2.895, 2.907, 9.729], [3.899, 4.96, 6.121], [4.659, 9.614, 12.601], [10.445, 3.09, 5.889], [4.702, 3.563, 6.448], [6.19, 9.323, 17.896], [2.167, 2.204, 12.161], [10.496, 5.691, 10.868], [10.359, 3.513, 12.469], [2.859, 8.257, 15.704], [2.951, 3.331, 11.282], [5.839, 4.237, 13.846], [8.933, 0.923, 10.402], [7.493, 2.953, 6.315], [1.443, 6.053, 14.016], [8.09, 7.242, 11.033], [9.722, 10.027, 12.417], [0.329, 1.317, 13.911], [9.209, 6.753, 8.681], [0.376, 6.528, 6.863], [5.028, 0.92, 8.931], [7.16, 9.935, 11.695], [9.854, 1.72, 9.346], [5.696, 10.062, 8.431], [9.309, 6.097, 7.233], [1.32, 4.409, 7.844], [2.335, 6.004, 12.695], [7.925, 9.837, 22.83], [10.062, 9.731, 17.36], [2.671, 2.101, 24.595], [6.176, 3.472, 23.12], [0.506, 4.617, 16.753], [0.792, 8.227, 19.008], [4.427, 6.056, 24.223], [3.624, 1.26, 14.576], [2.675, 3.471, 23.122], [7.991, 2.015, 20.515], [9.674, 8.723, 23.123], [2.605, 3.066, 20.931], [6.178, 4.911, 24.646], [6.603, 4.72, 18.532], [1.268, 7.128, 20.582], [7.924, 7.311, 22.638], [0.927, 6.058, 24.223], [0.922, 7.31, 22.638], [9.675, 7.352, 24.596], [2.81, 2.902, 16.926], [1.534, 8.864, 17.189], [6.177, 10.161, 24.646], [2.529, 4.572, 18.701], [9.631, 0.71, 20.898], [8.343, 5.573, 19.739], [8.143, 5.45, 17.242], [2.672, 7.351, 24.598], [1.255, 2.818, 18.713], [2.674, 8.722, 23.124], [7.927, 6.057, 24.222], [4.42, 7.31, 22.639], [4.465, 3.963, 19.067], [0.925, 0.808, 24.22], [0.925, 9.835, 22.832], [0.714, 2.033, 20.591], [5.896, 6.415, 19.533], [5.811, 4.335, 16.679], [9.659, 3.244, 20.937], [0.921, 2.059, 22.636], [6.099, 8.507, 20.979], [3.011, 6.072, 20.115], [3.678, 9.836, 14.264], [7.693, 7.291, 20.456], [9.675, 10.161, 24.646], [4.418, 2.059, 22.637], [9.651, 6.318, 18.179], [0.927, 4.587, 22.833], [2.676, 10.16, 24.647], [3.904, 5.893, 13.143], [6.172, 2.102, 24.592], [0.692, 5.569, 19.33], [4.382, 7.66, 20.171], [2.678, 4.909, 24.648], [4.426, 0.808, 24.221], [9.672, 2.102, 24.592], [4.425, 4.586, 22.833], [6.173, 7.352, 24.594], [9.675, 3.473, 23.12], [7.44, 2.932, 18.748], [7.926, 0.809, 24.219], [4.424, 9.835, 22.833], [3.495, 8.222, 18.356], [8.227, 0.484, 18.935], [6.174, 8.723, 23.122], [4.572, 2.475, 20.477], [7.921, 2.062, 22.636], [6.294, 3.393, 21.044], [9.811, 9.737, 19.46], [9.676, 4.911, 24.646], [9.676, 8.311, 21.021], [7.926, 4.588, 22.83], [1.157, 0.35, 19.458], [6.367, 0.854, 18.136], [4.045, 1.186, 18.984], [8.465, 3.557, 15.087], [2.69, 8.494, 21.025], [2.413, 1.192, 18.273], [1.83, 9.712, 13.429], [3.99, 7.268, 16.83], [5.764, 7.163, 16.465], [2.92, 5.735, 16.997], [1.582, 3.392, 14.509], [10.236, 9.448, 14.911], [6.126, 1.004, 20.213], [6.081, 1.858, 15.544], [10.87, 7.193, 16.664], [1.996, 0.269, 16.765], [7.916, 8.684, 15.977], [1.414, 5.955, 15.778], [7.742, 1.912, 14.667], [4.464, 2.992, 15.276], [8.618, 7.984, 18.806], [0.816, 2.684, 16.278], [7.339, 5.214, 15.203]]}, "run_times": ["melt and quench of 2 cells with the learned potential PET-MAD, 64 runs (166 atoms): 2,006 to 6,921 s each on 4 vCPUs (AMD EPYC, Intel Xeon).", "r²SCAN relaxation, 128 runs (166 atoms): 451 to 1,874 s each on 16 vCPUs (AMD EPYC, Intel Xeon).", "HSE06 single point, 4 runs (166 atoms): 658 to 1,834 s each on 16 vCPUs (AMD EPYC, Intel Xeon)."]}